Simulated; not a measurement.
{"formula": "Cs2NaAl3F12", "space_group": "R-3m", "property": "Seebeck coefficient against doping and temperature", "of": {"carriers": "holes"}, "method": {"name": "Boltzmann equation at a constant relaxation time, on HSE06's bands with spin–orbit coupling, as our own script fitted them to its levels and r²SCAN's", "program": "The DFT code and BoltzTraP2 26.3.1", "known_error": "In our only tests with gaps over 1 eV in r²SCAN, on three oxides and TiCoSb, whose gaps reach 2.2 eV, it fell short of all 14 measured coefficients, typically by a third."}, "notes": ["BoltzTraP2 interpolated the bands from 45 k-points that symmetry leaves distinct, and misses further points near the edges by about 2 meV.", "Each mass is that of one parabolic band with as many holes and the same conductivity or Seebeck coefficient.", "The values without an axis are for grains of all orientations side by side.", "While one sign of carrier conducts, the coefficient depends on how the relaxation time changes with energy, and not on its length. The second set of values has scattering in proportion to the density of states, which in doped crystals missed measurements by more, nearly always falling short, and sometimes had the wrong sign.", "Doping only moves the Fermi level in the static crystal's bands, which is crude at 10²¹ per cm³. Phonon drag and polarons are left out, and whether the crystal can be so doped or so heated isn't calculated.", "The remaining notes are on the crystal's structure and ground state.", "The gap of a halide in r²SCAN is typically 25 to 35% too narrow, by our tests."], "caution": "Some of these results are doubtful; see the notes after them.", "structure": {"cell": {"a": 7.026, "c": 18.229}, "sites": [["Cs", "6c", 0, 0, 0.3785], ["Na", "3a", 0, 0, 0], ["Al", "9d", 0.5, 0, 0.5], ["F", "18h", 0.1251, 0.8749, 0.173], ["F", "18h", 0.1545, 0.8455, 0.9295]], "relaxed_in": "r²SCAN", "starting_structure": "a measured one from the Crystallography Open Database"}, "values": {"net_doping_per_cm3": [1e+18, 1e+19, 1e+20, 1e+21], "seebeck_coefficient_microvolt_per_K": {"300 K": [829, 630, 432, 232], "600 K": [880, 682, 484, 285], "900 K": [920, 721, 523, 325]}, "seebeck_coefficient_with_scattering_by_density_of_states_microvolt_per_K": {"300 K": [821, 623, 425, 227], "600 K": [883, 685, 486, 289], "900 K": [926, 728, 530, 332]}, "seebeck_coefficient_by_axis_microvolt_per_K": {"a": {"300 K": [843, 645, 446, 247], "600 K": [892, 694, 496, 297], "900 K": [928, 730, 532, 333]}, "c": {"300 K": [796, 598, 399, 196], "600 K": [839, 640, 442, 242], "900 K": [883, 684, 486, 288]}}, "conductivity_over_relaxation_time_1e18_per_ohm_m_s": {"300 K": [0.0015, 0.015, 0.15, 1.4], "600 K": [0.00099, 0.0099, 0.099, 0.95], "900 K": [0.00078, 0.0078, 0.078, 0.76]}, "conductivity_over_relaxation_time_by_axis_1e18_per_ohm_m_s": {"a": {"300 K": [0.0016, 0.016, 0.16, 1.5], "600 K": [0.0011, 0.011, 0.11, 1.1], "900 K": [0.00095, 0.0095, 0.095, 0.94]}, "c": {"300 K": [0.0014, 0.014, 0.14, 1.3], "600 K": [0.00067, 0.0067, 0.067, 0.62], "900 K": [0.00044, 0.0044, 0.044, 0.42]}}, "fermi_level_below_the_valence_band_top_eV": {"300 K": [-0.21, -0.15, -0.09, -0.03], "600 K": [-0.45, -0.34, -0.22, -0.09], "900 K": [-0.71, -0.54, -0.36, -0.17]}, "conductivity_mass_in_electron_masses": {"300 K": [19, 19, 19, 20], "600 K": [28, 29, 29, 30], "900 K": [36, 36, 36, 37]}, "seebeck_mass_in_electron_masses": {"300 K": [13, 13, 13, 13], "600 K": [10, 10, 10, 9.7], "900 K": [9.0, 9.0, 9.0, 8.9]}, "highest_power_factor_over_relaxation_time_1e10_W_per_m_K2_s": {"300 K": 7.7, "600 K": 7.7, "900 K": 8.1}, "doping_at_that_power_factor_per_cm3": {"300 K": 1e+21, "600 K": 1e+21, "900 K": 1e+21}, "seebeck_coefficient_at_that_power_factor_microvolt_per_K": {"300 K": 232, "600 K": 285, "900 K": 325}, "gap_of_these_bands_eV": 9.45}, "ground_state": {"method": "r²SCAN", "program": "dft", "energy_above_hull_meV_per_atom": 0, "magnetic_order": "none"}, "notes_on_the_results": {"notes": ["The holes are so heavy that they may hop rather than move in bands, which the calculation assumes.", "The bands are r²SCAN's, corrected by a fit to HSE06's own levels at 34 k-points. Near the edges the fit misses a point that is left out of it by about 2 meV, on average.", "The bands have a gap of 9.45 eV, against a gap of 8.15 eV in r²SCAN with spin–orbit coupling.", "Within 0.3 eV of their top, the valence bands have maxima at the zone-boundary point k = (0, 0, 1.5) (one valley), at the zone-boundary point k = (0, 0, 1.5) (one valley, 0.03 eV lower), at the zone-boundary point k = (0, 0, 1.5) (one valley, 0.09 eV lower), at a point near k = (0.32, 0.35, 0.51) (2 valleys, 0.12 eV lower) and further off at other points. Here k is in the reciprocal axes of the conventional cell. Valleys with a barrier of under 15 meV between them count as one.", "The highest power factor is sought among the dopings of 10¹⁷ to 10²¹ per cm³ that give the coefficient the carriers' own sign, and leave the Fermi level within 0.5 eV of the gap. At 300, 600 and 900 K it is still rising at one of those limits."]}, "run_times": {"this_property": ["r²SCAN+SOC single point with band energies, 6 runs (18 atoms, 50 k-points): from 6 s (bands at 3 k-points) to 26 s (bands at 51 k-points) on 16 vCPUs (AMD EPYC), summing to 72 s.", "Gaussian-process model of a hybrid's correction to the bands, 3 runs: 1 to 2 s each on 4 vCPUs (AMD EPYC), summing to 4 s.", "HSE06+SOC single point with band energies, 2 runs (18 atoms, 16 k-points, light settings): 84 s (bands at 12 k-points) and 2.1 min (bands at 18 k-points) on 16 vCPUs (AMD EPYC).", "BoltzTraP2, band interpolation and Boltzmann transport (18 atoms, 16 bands, 45 irreducible k-points): 5 s on 4 vCPUs (AMD EPYC).", "BoltzTraP2, band interpolation and search for valleys (18 atoms, 16 bands, 45 irreducible k-points): 3 s on 4 vCPUs (AMD EPYC).", "Together these used 76 vCPU-minutes."]}}